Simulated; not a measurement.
{"formula": "Y4RhPd3", "space_group": "Pmm2", "property": "surface energy and work function", "of": {"face": "(0 0 1)", "terminations": ["Y, with Pd at 0.47 Å beneath it as cut", "Y, with Pd at 0.55 Å beneath it as cut"]}, "method": {"name": "r²SCAN on a slab", "program": "dft", "known_error": "In our r²SCAN tests, work functions were 0.2 eV too low on average and up to 0.7 (37 faces of 16 crystals), and five elements' mean surface energies within 21% of measurement; compounds' are untested."}, "notes": ["The surface stress is rough: in our test on one face of a metal, it went from 0.8 to 1.9 N/m with the mesh and the thickness.", "The cut breaks 11.9 Y–Pd (2.90 to 2.98 Å) bonds per nm², for the two new faces together.", "The slab's two sides differ, so its energy and stress are their means, and any pair of numbers is in the order of the terminations.", "The slab is bare and stoichiometric. A learned potential (PET-OMat) chose its cut and starting positions, from which r²SCAN relaxed it, with its middle held. A reconstruction may have been missed, and no other thickness was tried."], "structure": {"cell": {"a": 3.719, "b": 4.504, "c": 10.491}, "sites": [["Y", "1a", 0, 0, 0], ["Y", "1b", 0, 0.5, 0.2819], ["Y", "1c", 0.5, 0, 0.5136], ["Y", "1d", 0.5, 0.5, 0.7818], ["Rh", "1a", 0, 0, 0.7348], ["Pd", "1b", 0, 0.5, 0.5586], ["Pd", "1c", 0.5, 0, 0.2296], ["Pd", "1d", 0.5, 0.5, 0.0615]], "relaxed_in": "r²SCAN", "starting_structure": "a calculated one from the Alexandria database", "slab": {"atoms": 16, "thickness_A": 21.0, "surface_cell": {"a": 3.72, "b": 4.5, "gamma": 90.0}}}, "values": {"mean_surface_energy_J_per_m2": 0.98, "work_function_eV": [3.05, 2.99], "mean_tensile_surface_stress_averaged_over_directions_N_per_m": 1.2, "outer_atoms_move_out_from_slab_middle_A": [{"Y": -0.08}, {"Y": -0.1}]}, "ground_state": {"method": "r²SCAN", "program": "dft", "energy_above_hull_meV_per_atom": 11, "magnetic_order": "none"}, "run_times": {"this_property": ["The learned potential PET-OMat, first guess at the structure, which DFT may not use (8 atoms): 10 s on 4 vCPUs (Intel Xeon).", "The learned potential PET-OMat, screening and relaxations of candidate slabs, 3 runs (at most 112 atoms): from 27 s (1 face) to 2.4 min (13 faces) on 16 vCPUs (Intel Xeon), summing to 3.6 min.", "r²SCAN relaxation in a fixed cell, 4 runs (cell with vacuum): from 42 s (16 atoms, 80 k-points, 4 steps) to 2.5 min (48 atoms, 20 k-points, 5 steps) on 16 vCPUs, summing to 5.9 min.", "r²SCAN single point, 8 runs: from 29 s (8 atoms, 1,260 k-points) to 4.3 min (48 atoms, 45 k-points, cell with vacuum) on 16 vCPUs (Intel Xeon), summing to 11 min.", "Together these used 5.4 vCPU-hours.", "These runs were for 4 cuts of its faces together."]}}